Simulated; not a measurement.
{"formula": "RbLa2Ti2TaO10", "space_group": "P4mm", "property": "refractive index and optical absorption", "method": {"name": "r²SCAN by independent particles, moved to HSE06's gap, without excitons, local fields, phonons or spin–orbit coupling", "program": "dft", "known_error": "In our tests on 54 crystals with direct gaps over 1.2 eV, it missed the refractive index measured below the gap by 3% on average, while Abbe numbers were about a quarter too high, and absorption near the edge was often only half the measured."}, "notes": ["r²SCAN misplaces the f levels of La, so the transitions from or to them are unreliable.", "The onsets share the error of HSE06's gap. In our tests on 25 oxides of early transition metals to which it gave 2 to 4 eV, HSE06 missed the measured gap, mostly an edge of absorption, by 0.4 eV on average, and was usually too wide.", "The remaining notes are on the crystal's structure and ground state.", "The gap in r²SCAN is typically 20 to 30% too narrow, by our tests."], "structure": {"cell": {"a": 3.849, "c": 15.349}, "sites": [["Rb", "1a", 0, 0, 0], ["La", "1a", 0, 0, 0.3339], ["La", "1a", 0, 0, 0.6207], ["Ti", "1b", 0.5, 0.5, 0.1988], ["Ti", "1b", 0.5, 0.5, 0.4884], ["Ta", "1b", 0.5, 0.5, 0.7742], ["O", "1b", 0.5, 0.5, 0.0896], ["O", "1b", 0.5, 0.5, 0.3679], ["O", "1b", 0.5, 0.5, 0.6212], ["O", "1b", 0.5, 0.5, 0.8896], ["O", "2c", 0.5, 0, 0.2361], ["O", "2c", 0.5, 0, 0.499], ["O", "2c", 0.5, 0, 0.743]], "relaxed_in": "r²SCAN", "starting_structure": "a calculated one from the Materials Project"}, "values": {"refractive_index_at_long_wavelengths": 2.04, "electronic_permittivity": 4.16, "refractive_index_at_589_nm": 2.09, "refractive_index_at_589_nm_by_polarisation": {"across c": 2.07, "along c": 2.13}, "birefringence_at_long_wavelengths": 0.063, "birefringence_at_589_nm": 0.062, "abbe_number": 31, "onset_of_direct_absorption_at_1_per_μm_eV": 4.58, "onset_above_band_gap_eV": 0.85, "onset_of_direct_absorption_at_10_per_μm_eV": 4.94, "direct_absorption_at_589_nm_per_μm": 0, "efficiency_of_an_ideal_solar_cell_0.5_μm_thick_by_direct_absorption_percent": 0.0}, "ground_state": {"method": "r²SCAN", "program": "dft", "energy_above_hull_meV_per_atom": 24, "magnetic_order": "none"}, "notes_on_the_results": {"notes": ["Every transition is moved up by 1.09 eV, which makes the least direct gap 3.80 eV, as in HSE06. The band gap in HSE06 is 3.72 eV, and without phonons nothing is absorbed between the two.", "The transition across r²SCAN's least direct gap, at Γ, is weak: its Kane energy 2|p|²/m is 0.07 eV, as a mean over polarisations (0.10 across c and 0.00 along c). That is summed over the 2 transitions within about 0.03 eV of the lowest. The first transition at that point whose mean Kane energy is 1 eV or more lies 1.11 eV higher.", "Direct absorption that is under 1 per μm, but can still matter in a thick piece, begins at the least direct gap of 3.80 eV.", "Some polarisation reaches 1 per μm at 4.55 eV, and at 4.93 eV all of them do, a spread of 0.39 eV. By axis, it is first reached at 4.55 eV across c and 4.93 eV along c. In between, the strongest absorption falls back to 1.5 per μm, at 4.70 eV.", "Up to 11 eV, the mean ε₂, smoothed by 0.1 eV, has peaks of 6.0 at 8.5 eV and 5.4 at 9.2 eV.", "The remaining notes are on the crystal's structure and ground state.", "The crystal's relaxation began in space group Cm with 16 atoms in the primitive cell, and ended within 0.03 Å of the higher symmetry of space group P4mm."]}, "run_times": {"this_property": ["HSE06 single point with band energies (16 atoms, 36 k-points, bands at 4 k-points): 40 s on 16 vCPUs (Intel Xeon).", "r²SCAN single point with independent-particle optics (16 atoms, 72 k-points, 36-point k-mesh for the optics, 152 bands, k·p interpolation between the k-points): 45 s on 4 vCPUs (AMD EPYC).", "r²SCAN single point with independent-particle optics (16 atoms, 72 k-points, 1 k-point for the optics, 65 empty bands): 22 s on 4 vCPUs (AMD EPYC).", "Together these used 15 vCPU-minutes."]}}